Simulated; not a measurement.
{"title": "PF₅ breaking the Si–O back bond of (*O)₂SiF₂, on α-quartz SiO₂(0001) with 9.7 geminal silanols per nm²", "sort": "cleavage of a back bond", "process": "chemical etching, by neutral molecules or atoms in a vacuum, with no ions, light or solvent", "equation": "(*O)₂SiF₂ + PF₅(g) → (*O)SiF₃ + *OPF₄", "notation": "A star marks an atom that is bound to the rest of the solid, a dot a dangling bond, and (g) one molecule or atom in the gas.", "surface": "α-quartz SiO₂(0001) with 9.7 geminal silanols per nm². On the reacting Si atom, F and F took the place of OH and OH.", "molecules": ["PF₅, phosphorus pentafluoride"], "series": [{"series": "A molecule breaks one of a surface atom's bonds (the proton's relay: none; the surface: α-quartz SiO₂(0001) with 9.7 geminal silanols per nm²; the site: 1; the bond: to *O (a back bond); the atom's end groups: F₂; the atom's bonds to the solid: 2)", "what_changes": "the etchant", "here": "PF₅"}, {"series": "A molecule breaks one of a surface atom's bonds (the etchant: PF₅; the proton's relay: none; the surface: α-quartz SiO₂(0001) with 9.7 geminal silanols per nm²; the site: 1; the atom's end groups at first: F₂; the kind of bond: one to the solid; the earlier steps' gas: HF)", "what_changes": "the number of earlier steps on that atom", "here": "0, (*O)₂SiF₂, bond to *O (a back bond)"}], "method": {"slab": "The slab was cut from the bulk crystal, with five planes of Si. Its lowest layers are held at the bulk's places, and their cut bonds are capped with OH. Its top was annealed with the learned potential PET-MAD-S 1.6, and r²SCAN+rVV10 then chose among several forms. For this record DFT relaxed all but the 56 held atoms of the slab's 145 (Si₃₅H₂₆O₈₂F₂), in a periodic cell of 12.88 by 12.88 Å at 120° (1.44 nm²) that is 27.5 Å high. The cell's sides and the held atoms' places were set beforehand, with our DFT code, another plane-wave PAW code.", "dft": "Plane-wave PAW DFT in VASP 6.6.1, with a cutoff of 500 eV, the Γ point alone, Gaussian smearing of 0.01 eV and a dipole correction. Each gas is one molecule in a box, at the same cutoff. The PAW datasets are VASP's F_GW_new, H_GW, O_GW_new, P_h and Si, whose projectors are applied in real space on slabs. Structures were converged on r²SCAN+rVV10's own forces, to 0.03 eV/Å unless a doubt says otherwise, by our optimiser, in which a learned potential only chooses the next point. Each energy is then a single point from a fresh start, with its total moment held at a whole number. Where a closed shell on a slab had orbitals that polarise easily, or a narrow gap, a start with opposed moments was tried too, and a triplet if that won, if the gap was narrow or, in r²SCAN+rVV10, if one atom had filled and empty levels close together. A molecule with a small gap was tried at other total moments. Other methods began from r²SCAN+rVV10's moments, and on a slab kept an open shell's total. The lowest state is given, and that search can miss a lower one. The values in HSE06-D3(BJ), rev-vdW-DF2 and RPBE are such single points on r²SCAN+rVV10's structures, and not those methods' own minima or saddles. RPBE has no dispersion term, so can put a state that dispersion binds, as it does a large adsorbed molecule, far too high. Short launches in RPBE start each run, seed its spins, and print the charges of r²SCAN+rVV10's orbitals, which they then hold still. Their energies and forces, of which VASP can warn, aren't used. HSE06's exact exchange is on VASP's coarser grid (PRECFOCK = Fast), which by an estimate puts about 1% of such cases off by 0.02 to 0.05 eV, or over 10% of a small value.", "search": "Paths were searched with the potential PET-MAD (PET-MAD-S 1.6, learned from r²SCAN without spin), with D3(BJ) added. From 2 choices of reacting atoms it relaxed 179 poses with the bonds half made, tried to climb from 26 of them to saddles, and drove the bonds from 16 other starts, and found 13 paths, repeats included. 2 of the lowest paths were then tried in DFT. The record gives one that runs downhill from the gas if there is one, and otherwise the lowest, preferring those without side reactions. Each saddle has a negative curvature in DFT, and was followed down on both sides. A lower path, or another reaction altogether, may exist. Any barrier between the gas and the path's start wasn't searched for in DFT. Beside those counts, a second search from 40 new starts, with another learned potential, offered DFT one further path. The lowest product was also sought by a second search, from new starts.", "clusters": "A value “on a cluster” is the slab's in HSE06-D3(BJ), plus the named method's less HSE06-D3(BJ)'s on H4F7O2PSi2, which is cut from each structure around the reacting atoms, with H on its 4 cut bonds. A gas is its own cluster. Those runs are PySCF's, all-electron and scalar-relativistic (X2C), with density fitting and no counterpoise correction. The functionals are in x2c-TZVPPall with added diffuse functions, and the VV10 and rVV10 terms are evaluated on densities that were converged without them. Whatever the cluster leaves out, such as most of a molecule's binding by dispersion, stays the hybrid's. As a test of the cut, the change from r²SCAN+rVV10 to HSE06-D3(BJ) in the barrier differs by 0.15 eV between cluster and slab, or 5% of that value. In six steps of deposition, ωB97M-V's values on a cluster lay a mean 0.07 eV (6%) from its values on the whole slab in our DFT code, mostly binding more, and 0.19 eV (25%) for one adsorption.", "zero_point_terms": "They are harmonic, from the vibrations of 12 atoms at and around the reacting bonds, with all the others held. DFT's are from central differences of 0.03 Å, which soften the turning of an X–H, so that a free H₂'s or HF's reads up to about 200i cm⁻¹. "}, "known_errors": ["Where 17 saddles from the same search were set against experiments, mostly for small molecules on silicon and metals, r²SCAN+rVV10's energy from the gas was off by 0.38 eV on average (70% of their mean size), and too low in 16. Against seven measured activation energies of eliminations from silanes, halodisilanes and germanes in the gas, r²SCAN+rVV10 with zero-point terms was off by 0.18 eV on average (8%), and missed our mark on the changes between like reactions (0.28 eV off, or about 100% of their mean size). On those molecules ωB97M-V (7%) and CCSD(T) (5%) met our marks. The highest step of one atom's removal didn't predict the measured activation energies of eight whole etches of Si and SiO₂, and missed our mark. Three of those, all by halogens or their atoms, had a stage for which no path to a stable product was found, and the other five were off by 0.8 eV on average (about 80%). These checks, and any counts of repeated searches, are from calculations in our DFT code, another code. The quickest 26 of 28 steps that were searched afresh in both codes had the same sort of outcome, though in one a search found only a part of the path. Their r²SCAN+rVV10 barriers and other energies differed by a mean 0.018 eV (under 2%), and by at most 0.05 eV but for two reaction energies (0.13 and 0.28 eV), whose searches probably found different products. The other 2 weren't compared.", "In a random 44 steps with a whole barrier, a harder search from another seed moved that by a mean 0.04 eV (3%), and lowered no highest saddle by over 0.05 eV, but in two it found only a barrier 0.3 or 0.5 eV (5 or 48%) higher. Of eight with a partial or stray path, it lowered one by 1.05 eV (75% of those barriers' mean). Of 11 with no barrier, it gave a saddle in one. ", "Energies are electronic ones, extrapolated to no smearing, with no zero-point, thermal or entropy terms and no spin–orbit coupling. They hold for this slab and coverage, and the slab's size wasn't varied for this case."], "reacting_bonds": {"mechanism_searched": "The reacting Si atom gains F, and the O atom from which it parts gains PF₄.", "site_and_mechanism": "directly", "bonds_to_form": ["Si85–F147", "O78–P146"], "bonds_to_break": ["F147–P146", "Si85–O78"]}, "outcome": "One saddle was found on the path.", "values": [{"quantity": "barrier", "definition": "The energy of the saddle less that of the adsorbed complex. The path itself starts 0.19 eV above the latter, and no barrier between those two was calculated.", "eV": {"r²SCAN+rVV10": 2.86, "HSE06-D3(BJ)": 3.18, "rev-vdW-DF2": 3.03, "RPBE": 4.31, "ωB97M-V on a cluster": 3.04}, "agreement": "The slab's 3 methods with dispersion span 0.32 eV, or 11% of r²SCAN+rVV10's value.", "zero_point_term_to_add_eV": {"r²SCAN+rVV10": 0.02}}, {"quantity": "saddle's energy from the gas", "definition": "The energy of the saddle less that of the reactants apart. It's negative where the saddle lies below the gas's level.", "eV": {"r²SCAN+rVV10": 2.4, "HSE06-D3(BJ)": 2.79, "rev-vdW-DF2": 2.67, "RPBE": 4.4, "ωB97M-V on a cluster": 2.65}, "agreement": "The slab's 3 methods with dispersion agree on the sign, and span 0.39 eV, or 16% of r²SCAN+rVV10's value. RPBE, without dispersion, has the same sign as r²SCAN+rVV10.", "zero_point_term_to_add_eV": {"r²SCAN+rVV10": 0.03}}, {"quantity": "reverse barrier", "definition": "The energy of the saddle less that of the path's end.", "eV": {"r²SCAN+rVV10": 0.51, "HSE06-D3(BJ)": 0.53, "rev-vdW-DF2": 0.46, "RPBE": 0.67, "ωB97M-V on a cluster": 0.45}, "agreement": "The slab's 3 methods with dispersion span 0.07 eV, or 14% of r²SCAN+rVV10's value.", "zero_point_term_to_add_eV": {"r²SCAN+rVV10": -0.01}}, {"quantity": "largest rise", "definition": "Each method's own largest rise from one state to a later one, between the reactants and the products, among the states that it calculated. In r²SCAN+rVV10 it's from the adsorbed complex to the saddle.", "eV": {"r²SCAN+rVV10": 2.86, "HSE06-D3(BJ)": 3.18, "rev-vdW-DF2": 3.03, "RPBE": 4.4, "ωB97M-V on a cluster": 3.04}, "agreement": "The slab's 3 methods with dispersion span 0.32 eV, or 11% of r²SCAN+rVV10's value.", "zero_point_term_to_add_eV": {"r²SCAN+rVV10": 0.02}}, {"quantity": "adsorption energy", "definition": "The energy of the adsorbed complex less that of the reactants apart. It's negative where the gas binds, before it reacts. Only places near the reacting sites were searched.", "eV": {"r²SCAN+rVV10": -0.46, "HSE06-D3(BJ)": -0.39, "rev-vdW-DF2": -0.36, "RPBE": 0.09, "ωB97M-V on a cluster": -0.39}, "agreement": "The slab's 3 methods with dispersion agree on the sign, and span 0.10 eV, or 22% of r²SCAN+rVV10's value. RPBE, without dispersion, has the opposite sign to r²SCAN+rVV10.", "zero_point_term_to_add_eV": {"r²SCAN+rVV10": 0.02}}, {"quantity": "reaction energy", "definition": "The energy of the path's end less that of the reactants apart. It's negative where the step releases energy. The product is the minimum in which this path ends, and may not be the lowest.", "eV": {"r²SCAN+rVV10": 1.89, "HSE06-D3(BJ)": 2.27, "rev-vdW-DF2": 2.21, "RPBE": 3.73, "ωB97M-V on a cluster": 2.2}, "agreement": "The slab's 3 methods with dispersion agree on the sign, and span 0.38 eV, or 20% of r²SCAN+rVV10's value. RPBE, without dispersion, has the same sign as r²SCAN+rVV10.", "zero_point_term_to_add_eV": {"r²SCAN+rVV10": 0.04}}, {"quantity": "reaction energy to the lowest product found", "definition": "The same equation's energy, to the lowest product of a separate search over sites and conformers, which a learned potential proposed and DFT relaxed. No path to that product was calculated. This case's series take this value. Its route or site: directly. In it O77 is bonded to P146 and Si70; Si85 is bonded to F145, F144, F147 and O78; P146 is bonded to F151, F148, F150, F149 and O77; F147 is bonded to Si85.", "eV": {"r²SCAN+rVV10": 1.78, "HSE06-D3(BJ)": 2.13, "rev-vdW-DF2": 2.16, "RPBE": 3.71}, "agreement": "The slab's 3 methods with dispersion agree on the sign, and span 0.38 eV, or 21% of r²SCAN+rVV10's value. RPBE, without dispersion, has the same sign as r²SCAN+rVV10."}], "rate_constants": {"about": "log₁₀ of rates in s⁻¹ over one saddle at one site, by harmonic transition-state theory. Each takes its method's energies, and r²SCAN+rVV10's quantum vibrations of the atoms that the zero-point terms cover, with those under 50 cm⁻¹ raised to that. The spread is that of the methods with dispersion. It isn't the whole error, since tunnelling, other paths, anharmonic motion and the other atoms' entropy are left out. None is given where a barrier is too low for the theory, or from a molecule that the method binds by under 3kT. They haven't been checked against measurements, and aren't rates of growth or etching.", "tables": [{"of": "From the gas over the saddle. It's for a free site and an ideal gas at 1 Torr, and holds while adsorbed molecules mostly desorb again. None is given where they would mostly fill the site.", "rates": [{"celsius": 25, "log10_per_second": {"r²SCAN+rVV10": -42.3, "HSE06-D3(BJ)": -48.9, "rev-vdW-DF2": -46.8, "RPBE": -76.0, "ωB97M-V on a cluster": -46.5}, "spread_in_decades": 6.6}, {"celsius": 250, "log10_per_second": {"r²SCAN+rVV10": -24.5, "HSE06-D3(BJ)": -28.3, "rev-vdW-DF2": -27.1, "RPBE": -43.8, "ωB97M-V on a cluster": -26.9}, "spread_in_decades": 3.8}, {"celsius": 600, "log10_per_second": {"r²SCAN+rVV10": -14.9, "HSE06-D3(BJ)": -17.2, "rev-vdW-DF2": -16.4, "RPBE": -26.4, "ωB97M-V on a cluster": -16.3}, "spread_in_decades": 2.3}]}, {"of": "From the adsorbed complex over the saddle. The molecule can desorb instead, so this doesn't rank gases by how readily they react.", "rates": [{"celsius": 25, "log10_per_second": {"r²SCAN+rVV10": -38.3, "HSE06-D3(BJ)": -43.7, "rev-vdW-DF2": -41.2, "RPBE": null, "ωB97M-V on a cluster": -41.4}, "spread_in_decades": 5.4}, {"celsius": 250, "log10_per_second": {"r²SCAN+rVV10": -17.7, "HSE06-D3(BJ)": -20.8, "rev-vdW-DF2": -19.3, "RPBE": null, "ωB97M-V on a cluster": -19.4}, "spread_in_decades": 3.1}, {"celsius": 600, "log10_per_second": {"r²SCAN+rVV10": -6.7, "HSE06-D3(BJ)": -8.6, "rev-vdW-DF2": -7.7, "RPBE": null, "ωB97M-V on a cluster": -7.8}, "spread_in_decades": 1.9}]}, {"of": "Backwards from the path's end over the saddle.", "rates": [{"celsius": 25, "log10_per_second": {"r²SCAN+rVV10": 3.6, "HSE06-D3(BJ)": 3.3, "rev-vdW-DF2": 4.4, "RPBE": 0.9, "ωB97M-V on a cluster": 4.5}, "spread_in_decades": 1.2}, {"celsius": 250, "log10_per_second": {"r²SCAN+rVV10": 7.2, "HSE06-D3(BJ)": 7.0, "rev-vdW-DF2": 7.6, "RPBE": 5.6, "ωB97M-V on a cluster": 7.7}, "spread_in_decades": 0.7}, {"celsius": 600, "log10_per_second": {"r²SCAN+rVV10": 9.1, "HSE06-D3(BJ)": 9.0, "rev-vdW-DF2": 9.4, "RPBE": 8.2, "ωB97M-V on a cluster": 9.4}, "spread_in_decades": 0.4}]}]}, "states": {"about": "All of these are r²SCAN+rVV10's, unless a key names another method. An atom's number is its place in the cell, and a bonded neighbour is any atom within about 1.3 times the sum of the covalent radii, which at a saddle can be a mere contact. Energies count from the surface before the step, with any arriving gas far away. An imaginary wavenumber is from DFT's curvature along a direction that the optimiser's model gave, so its size is roughly a lower limit. A slab's gap and edges are those of the whole thin slab at its k-points, surface states and underside included, so they aren't the material's own. Where a molecule has no bound empty level, its LUMO is a state of its box. The dipole is the whole cell's, and is positive where its positive end is on top. Bader's charges are from VASP's smooth valence density, in basins that critic2 found, and in tests lay up to 0.23 e from those of our DFT code (about 6% of Si's, and 10% of H's). ", "in_order": [{"state": "the surface before the step", "is": "a minimum", "lengths_Å": {"Si85–O78": 1.6}, "bonded_neighbours_Å": {"O78": "Si85 1.60, Si66 1.63", "Si85": "F145 1.58, F144 1.58, O77 1.59, O78 1.60"}, "bader_charges_e": {"O78": -1.63, "Si85": 3.27}, "gap_eV": {"r²SCAN+rVV10": 6.22, "HSE06-D3(BJ)": 7.41}, "band_edges_from_the_vacuum_eV": {"r²SCAN+rVV10": {"highest_filled": -8.17, "lowest_empty": -1.95}, "HSE06-D3(BJ)": {"highest_filled": -9.1, "lowest_empty": -1.69}}, "dipole_e_Å": -0.09, "angles_deg": {"Si85–O78–Si66": 138}}, {"state": "the arriving gas", "is": "a molecule of PF₅", "lengths_Å": {"F147–P146": 1.54}, "bonded_neighbours_Å": {"P146": "F147 1.54, F150 1.54, F149 1.54, F151 1.58, F148 1.58", "F147": "P146 1.54"}, "bader_charges_e": {"P146": 3.9, "F147": -0.78}, "homo_lumo_gap_eV": {"r²SCAN+rVV10": 9.72, "HSE06-D3(BJ)": 10.9}}, {"state": "the adsorbed complex", "is": "a minimum off the path, the lowest that was found with the gas whole, which may lie at another site", "energy_eV": -0.46, "lengths_Å": {"F147–P146": 1.53, "F148–H127": 1.89, "P146–O125": 3.09}, "bonded_neighbours_Å": {"O125": "H131 0.97, Si91 1.62", "H127": "O121 0.97", "P146": "F147 1.53, F150 1.54, F149 1.55, F151 1.57, F148 1.62", "F147": "P146 1.53", "F148": "P146 1.62"}, "bader_charges_e": {"O125": -1.49, "H127": 0.68, "P146": 3.89, "F147": -0.77, "F148": -0.79, "sum over the atoms from the gas": -0.01}, "gap_eV": {"r²SCAN+rVV10": 6.25, "HSE06-D3(BJ)": 7.44}, "dipole_e_Å": 0.04}, {"state": "the path's start", "is": "a minimum", "energy_eV": -0.26, "lengths_Å": {"Si85–F147": 4.48, "O78–P146": 4.36, "F147–P146": 1.57, "Si85–O78": 1.6}}, {"state": "the saddle", "is": "a saddle", "energy_eV": 2.4, "lengths_Å": {"Si85–F147": 1.79, "O78–P146": 1.71, "F147–P146": 1.82, "Si85–O78": 2.17}, "angles_deg": {"P146–F147–Si85": 97, "O78–Si85–F147": 68, "F147–P146–O78": 79, "Si85–O78–P146": 88}, "bonded_neighbours_Å": {"O78": "P146 1.71, Si66 1.71, Si85 2.17", "Si85": "F144 1.57, F145 1.58, F147 1.79, F148 2.16, O77 1.60, O78 2.17", "P146": "F149 1.56, F151 1.56, F150 1.57, F148 1.65, F147 1.82, O78 1.71", "F147": "Si85 1.79, P146 1.82"}, "bader_charges_e": {"O78": -1.55, "Si85": 3.27, "P146": 3.85, "F147": -0.82, "sum over the atoms from the gas": -0.15}, "gap_eV": {"r²SCAN+rVV10": 6.03, "HSE06-D3(BJ)": 7.23}, "dipole_e_Å": -0.13, "other_bonds_since_the_reactants": "Si85–F148 formed"}, {"state": "the path's end", "is": "a minimum", "energy_eV": 1.89, "lengths_Å": {"Si85–F147": 1.56, "O78–P146": 1.59, "F147–P146": 2.72, "Si85–O78": 3.19}, "bonded_neighbours_Å": {"O78": "P146 1.59, Si66 1.70", "Si85": "F147 1.56, F144 1.57, F145 1.57, O77 1.60", "P146": "F149 1.54, F150 1.56, F151 1.59, F148 1.60, O78 1.59", "F147": "Si85 1.56"}, "bader_charges_e": {"O78": -1.55, "Si85": 3.28, "P146": 3.85, "F147": -0.83, "sum over the atoms from the gas": -0.15}, "gap_eV": {"r²SCAN+rVV10": 6.1, "HSE06-D3(BJ)": 7.31}, "dipole_e_Å": -0.2}]}, "structures": {"about": "Positions in Å of the reacting groups and the atoms that hold them, with the vacuum along +z. The minima and saddles are r²SCAN+rVV10's. The slab is periodic in its plane, so two bonded atoms may be printed a cell apart.", "the path's start": "Si66 4.18 1.01 12.45; O77 1.46 -0.99 13.06; O78 3.79 0.06 13.72; Si85 2.52 -0.78 14.23; F144 1.87 0.00 15.44; F145 3.06 -2.13 14.82; P146 3.88 0.35 18.07; F147 2.47 -0.04 18.64; F148 3.93 -0.99 17.29; F149 4.46 0.43 19.49; F150 5.29 0.74 17.45; F151 3.27 1.63 17.45", "the saddle": "Si66 4.24 1.01 12.65; O77 1.45 -1.06 13.10; O78 3.76 0.19 14.07; Si85 2.17 -1.21 14.53; F144 1.26 -1.85 15.63; F145 3.33 -2.27 14.37; P146 3.48 0.91 15.60; F147 1.79 0.44 15.11; F148 3.46 -0.64 16.17; F149 2.87 1.41 16.94; F150 4.97 1.05 16.05; F151 3.38 2.32 14.94", "the path's end": "Si66 4.28 1.15 12.70; O77 1.22 -1.31 13.34; O78 3.89 0.54 14.24; Si85 1.55 -1.52 14.89; F144 0.64 -2.42 15.81; F145 2.95 -2.24 14.94; P146 3.97 1.05 15.75; F147 1.52 -0.11 15.56; F148 3.98 -0.46 16.27; F149 2.93 1.39 16.83; F150 5.39 1.22 16.39; F151 4.00 2.58 15.32"}, "run_times": ["search for the lowest product with the learned potential PET-MAD and D3(BJ) (151 atoms): 1,036 s on 16 vCPUs (AMD EPYC).", "search for the step's paths with the learned potential PET-MAD and D3(BJ) (151 atoms): 8,686 s on 16 vCPUs (AMD EPYC).", "starts for a second search with the learned potential PET-MAD and D3(BJ) (151 atoms): 672 s on 8 vCPUs (AMD EPYC).", "searches for saddles and their ends with a learned potential, and not DFT (151 atoms): 107 s on one shared H100.", "single points on a second search's paths with the learned potential PET-MAD and D3(BJ) (151 atoms): 69 s on 4 vCPUs (AMD EPYC).", "first guesses at the step's saddles with the learned potential PET-MAD and D3(BJ) (151 atoms): 652 s on 16 vCPUs (AMD EPYC).", "relaxations with a learned potential, and not DFT (151 atoms): 30 s on one shared H100.", "checks of the proposed structures with the learned potential PET-MAD and D3(BJ) (151 atoms): 38 s on 8 vCPUs (AMD EPYC).", "single points of a molecule or a capped cluster in HSE06-D3(BJ), ωB97M-V, r²SCAN+rVV10, in a triple-zeta basis, in PySCF, 2 runs (6 to 10 atoms): 47 to 63 s each on 8 vCPUs (AMD EPYC).", "single points of a molecule or a capped cluster in HSE06-D3(BJ), ωB97M-V, r²SCAN+rVV10, in a triple-zeta basis, in PySCF, 3 runs (16 atoms): 122 to 141 s each on 16 vCPUs (AMD EPYC)."]}